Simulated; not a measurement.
{"material": "amorphous SiO₂/largely crystalline HfO₂ with an oxide layer of 75% Li and 25% Pb", "family": "dipole layers between amorphous silica and largely crystalline hafnia", "design": {"dopant": "Li", "codopant": "Pb", "share": 25}, "added_cations_1e14_per_cm2": {"Li": 5.44, "Pb": 1.81}, "method": "Learned potentials made this structure. NEP89 quenched the two films, and PET-MAD relaxed them, and then, with every mass set to 25 u, melted the middle of the stack at 5000 K, held it at 3200 K for 4.5 ps, cooled it to 1400 K in 9 ps and then to 100 K, and relaxed it. r²SCAN at 500 eV (PAW, Γ point, dipole correction) then relaxed it for up to 12 steps, towards 0.12 eV/Å. Atoms tagged 0 stayed where the potentials put them, and those tagged 2 moved as one body. The undoped stacks' and crystalline oxides' values were calculated beforehand in the DFT code, with the same PAW files. A threshold shift is the vacuum step of a blank, which is the same stack with a layer of HfO₂, less this stack's.", "check_against_measurements": "This method missed its check: for six elements, differences between mean shifts were 0.32 V off, where 0.25 was allowed and predicting no change gives 0.44. That supports a large change's direction, and not its size. The other quantities are unchecked. No measured shift was compared for Li. No measured shift was compared for Pb.", "limits": "There is no silicon channel, gate metal or fixed charge, and the layer was put at the interface by hand. The potentials have no explicit long-range electrostatics. PET-MAD's energies favour large dipoles more than r²SCAN's do, so it probably exaggerates differences between layers. The slab's free faces can set its gap. The melt's height is fixed by an assumed volume for each oxide, which the added thickness mostly repeats.", "note": "This is one small glass. Its step scatters from glass to glass by 0.6 to 1.2 V, depending on the layer, so only the mean of many is a prediction. A state's shares are as the DFT code divides it among the atoms, and another division would give other shares.", "zero_of_the_shifts": "The blank only adds HfO₂ to HfO₂, which should shift nothing, yet its vacuum step lies 0.26 ± 0.05 V from that of the stack with no layer, for an unknown cause. So the zero of these shifts is unsure by about that much, and those from the blank were mostly more negative than the measured ones.", "threshold_shift_of_all_cells_V": {"mean": -0.996, "standard_error": 0.079, "cells": 126, "mean_from_the_stack_with_no_layer": -0.726}, "r2SCAN": {"vacuum_step_hafnia_less_silica_eV": 0.127, "slab_gap_eV": 4.011, "highest_filled_state_shares": {"O": 0.95, "Si": 0.0, "Hf": 0.04, "Li": 0.01, "Pb": 0.0}, "lowest_empty_state_shares": {"O": 0.62, "Si": 0.2, "Hf": 0.02, "Li": 0.04, "Pb": 0.12}, "threshold_shift_V": -1.134, "largest_force_left_eV_per_angstrom": 0.101, "dopants": {"Li": {"effective_coordination_number": 2.87, "oxygen_bond_angstrom": 1.923, "share_of_its_oxygens_on_Si": 0.45, "share_of_its_oxygens_on_Hf": 0.7}, "Pb": {"effective_coordination_number": 3.28, "oxygen_bond_angstrom": 2.306, "share_of_its_oxygens_on_Si": 0.14, "share_of_its_oxygens_on_Hf": 1.0}}, "Si_O_Si_bridges": 45, "oxygens_on_one_Si": 6, "O_O_bonds": 0}, "structure_from_the_learned_potentials": {"cell_angstrom": [10.5, 10.5, 28.0], "elements": "O Si O Si O O O O O O Si O Si O O O O Si O Si O O O Si O O Si O O O O Si Si Si O O Si O Si O O O O O O O Si Si Si O Si O Si Si O Si O O O O Si O Si Si O O O O O O Si O O Hf O O Hf Hf Hf Hf O Hf O O Hf O Hf Hf Hf Hf O Hf O O O Hf O O Hf Hf O O O O O O O O O O O Hf Hf O O O O O Hf O Hf Hf O Hf Hf O O O Hf O O O O O O O Hf O O O O O O O Li O Pb Pb O Li O Li O Li Li O Li", "tags": "0111001110100100101001000110011000001110001100011101000001111011111110112112122221121222211112211221122221221212112122212112111222211211111212111111111111111", "positions_angstrom": [[3.092, 1.121, 7.566], [10.142, 6.801, 11.953], [5.477, 6.013, 9.458], [6.66, 9.237, 11.072], [2.183, 6.984, 5.775], [3.866, 6.94, 7.816], [1.92, 2.264, 9.578], [0.068, 7.06, 10.436], [2.126, 1.067, 11.816], [9.058, 6.115, 8.484], [1.561, 10.126, 11.205], [5.565, 9.463, 7.408], [1.804, 0.98, 8.532], [0.555, 4.612, 9.439], [3.583, 2.873, 5.752], [0.832, 9.074, 6.414], [9.481, 1.368, 9.748], [8.568, 6.41, 6.974], [1.699, 10.21, 9.566], [7.041, 9.083, 7.97], [3.903, 4.361, 8.049], [8.93, 7.791, 12.358], [1.005, 6.893, 8.087], [4.42, 4.039, 6.535], [9.868, 6.897, 6.085], [7.569, 5.837, 10.982], [5.733, 1.448, 11.113], [9.535, 0.22, 5.406], [8.294, 2.97, 8.035], [7.815, 9.926, 12.01], [2.452, 8.877, 11.755], [8.001, 0.454, 5.938], [0.483, 0.132, 6.14], [3.167, 1.306, 5.961], [6.786, 10.088, 5.2], [8.024, 4.979, 6.351], [2.249, 7.8, 12.971], [5.104, 5.304, 11.913], [8.378, 4.65, 11.723], [7.524, 7.674, 7.216], [7.779, 2.079, 5.76], [0.487, 0.898, 7.587], [7.253, 9.022, 9.557], [9.806, 5.247, 12.211], [7.997, 10.326, 7.468], [5.934, 3.531, 6.742], [3.774, 6.914, 6.171], [8.267, 2.346, 9.557], [2.789, 2.329, 10.982], [0.745, 7.26, 13.024], [7.532, 3.424, 6.684], [5.991, 7.807, 11.488], [3.947, 5.738, 8.922], [5.308, 9.598, 5.811], [4.627, 8.132, 5.46], [0.841, 7.464, 6.563], [4.285, 0.281, 5.394], [6.78, 1.796, 9.924], [5.477, 10.329, 11.079], [0.012, 9.868, 11.623], [9.256, 9.376, 12.569], [4.343, 5.45, 5.707], [0.071, 6.042, 9.125], [6.044, 6.271, 10.932], [8.613, 3.498, 10.659], [3.071, 6.388, 12.832], [2.775, 3.754, 11.835], [3.054, 5.789, 10.255], [6.127, 1.911, 12.592], [1.712, 0.873, 5.329], [3.456, 5.254, 11.735], [7.57, 4.289, 13.033], [3.62, 2.982, 20.793], [6.413, 1.37, 17.51], [10.048, 8.175, 18.648], [8.82, 8.228, 22.747], [7.14, 2.636, 14.181], [10.117, 2.977, 22.376], [2.206, 8.229, 21.275], [4.869, 2.977, 22.377], [6.34, 9.977, 20.985], [0.759, 9.435, 15.385], [1.341, 1.018, 15.386], [8.869, 6.476, 20.79], [8.888, 9.967, 18.604], [8.82, 1.23, 22.747], [10.117, 6.476, 22.375], [10.118, 9.976, 22.376], [7.454, 1.227, 21.272], [0.999, 7.005, 17.735], [4.824, 8.34, 18.609], [6.626, 4.523, 17.22], [8.054, 2.904, 17.246], [8.869, 9.976, 20.79], [3.571, 8.23, 22.751], [8.713, 6.586, 18.721], [0.419, 2.99, 17.142], [3.57, 4.734, 22.751], [2.204, 4.73, 21.276], [3.762, 6.416, 18.715], [2.122, 9.718, 17.058], [0.761, 4.728, 22.798], [3.57, 1.23, 22.75], [8.82, 4.729, 22.748], [1.092, 6.479, 20.986], [7.552, 8.26, 19.154], [8.87, 2.978, 20.789], [6.014, 8.226, 22.795], [2.416, 1.124, 19.01], [6.342, 2.977, 20.987], [7.469, 0.994, 19.163], [4.868, 9.976, 22.376], [1.03, 1.11, 17.487], [7.435, 9.846, 17.134], [6.013, 1.227, 22.798], [10.041, 1.293, 18.886], [1.091, 2.978, 20.988], [1.092, 9.979, 20.987], [7.455, 4.727, 21.272], [5.413, 3.08, 17.885], [2.204, 1.229, 21.276], [6.315, 8.099, 17.28], [10.027, 10.301, 16.853], [7.454, 8.228, 21.272], [3.413, 9.815, 18.612], [10.295, 5.406, 18.24], [6.463, 1.215, 15.466], [3.62, 9.979, 20.792], [4.868, 6.477, 22.376], [6.34, 6.477, 20.985], [3.62, 6.48, 20.791], [7.82, 4.719, 19.082], [0.324, 7.65, 16.051], [0.762, 8.228, 22.799], [9.651, 9.725, 14.088], [5.407, 6.005, 17.726], [9.465, 3.262, 18.578], [5.268, 8.398, 15.64], [2.309, 8.036, 19.149], [0.762, 1.227, 22.8], [2.784, 6.604, 16.979], [6.013, 4.726, 22.798], [4.715, 0.298, 17.423], [8.966, 2.059, 14.454], [0.12, 3.012, 9.918], [6.365, 4.176, 15.29], [0.428, 2.961, 14.745], [4.51, 10.417, 15.078], [7.699, 6.558, 16.985], [3.685, 3.162, 18.933], [4.325, 2.089, 10.63], [8.582, 0.294, 15.441], [2.634, 4.843, 19.169], [9.584, 10.369, 8.869], [3.57, 7.52, 15.603], [2.482, 8.585, 14.359], [6.305, 5.389, 13.863]]}, "structure_after_r2SCAN": {"cell_angstrom": [10.5, 10.5, 28.0], "elements": "O Si O Si O O O O O O Si O Si O O O O Si O Si O O O Si O O Si O O O O Si Si Si O O Si O Si O O O O O O O Si Si Si O Si O Si Si O Si O O O O Si O Si Si O O O O O O Si O O Hf O O Hf Hf Hf Hf O Hf O O Hf O Hf Hf Hf Hf O Hf O O O Hf O O Hf Hf O O O O O O O O O O O Hf Hf O O O O O Hf O Hf Hf O Hf Hf O O O Hf O O O O O O O Hf O O O O O O O Li O Pb Pb O Li O Li O Li Li O Li", "tags": "0111001110100100101001000110011000001110001100011101000001111011111110112112122221121222211112211221122221221212112122212112111222211211111212111111111111111", "positions_angstrom": [[3.092, 1.121, 7.566], [9.986, 6.744, 11.898], [5.443, 5.984, 9.525], [6.551, 9.207, 11.014], [2.183, 6.984, 5.775], [3.866, 6.94, 7.816], [1.862, 2.246, 9.569], [0.16, 6.837, 10.46], [2.058, 1.04, 11.812], [9.058, 6.115, 8.484], [1.463, 10.118, 11.209], [5.565, 9.463, 7.408], [1.804, 0.98, 8.532], [0.553, 4.49, 9.207], [3.583, 2.873, 5.752], [0.832, 9.074, 6.414], [9.422, 1.375, 9.758], [8.568, 6.41, 6.974], [1.661, 10.2, 9.568], [7.041, 9.083, 7.97], [3.903, 4.361, 8.049], [8.778, 7.801, 11.994], [1.005, 6.893, 8.087], [4.42, 4.039, 6.535], [9.868, 6.897, 6.085], [7.382, 5.713, 11.215], [5.633, 1.395, 11.021], [9.535, 0.22, 5.406], [8.294, 2.97, 8.035], [7.66, 9.946, 11.962], [2.309, 8.86, 11.818], [8.001, 0.454, 5.938], [0.483, 0.132, 6.14], [3.167, 1.306, 5.961], [6.786, 10.088, 5.2], [8.024, 4.979, 6.351], [2.023, 7.736, 12.969], [4.904, 5.314, 11.983], [8.249, 4.519, 11.87], [7.524, 7.674, 7.216], [7.779, 2.079, 5.76], [0.487, 0.898, 7.587], [7.23, 8.961, 9.545], [9.644, 5.229, 12.312], [7.997, 10.326, 7.468], [5.934, 3.531, 6.742], [3.774, 6.914, 6.171], [8.213, 2.359, 9.565], [2.714, 2.296, 10.974], [0.462, 7.374, 13.019], [7.532, 3.424, 6.684], [5.871, 7.804, 11.488], [3.947, 5.738, 8.922], [5.308, 9.598, 5.811], [4.627, 8.132, 5.46], [0.841, 7.464, 6.563], [4.285, 0.281, 5.394], [6.711, 1.822, 9.886], [5.364, 10.285, 10.879], [-0.103, 9.908, 11.593], [9.101, 9.336, 12.447], [4.343, 5.45, 5.707], [0.09, 5.954, 9.069], [5.908, 6.237, 11.04], [8.56, 3.511, 10.673], [2.735, 6.291, 12.763], [2.643, 3.711, 11.807], [2.981, 5.755, 10.201], [5.967, 1.761, 12.532], [1.712, 0.873, 5.329], [3.282, 5.214, 11.699], [7.502, 3.996, 13.157], [3.201, 2.374, 20.777], [6.002, 0.768, 17.447], [9.615, 7.64, 18.571], [8.402, 7.62, 22.731], [6.917, 2.276, 14.224], [9.699, 2.369, 22.36], [1.787, 7.622, 21.259], [4.451, 2.37, 22.361], [5.922, 9.37, 20.969], [0.364, 8.96, 15.353], [1.038, 0.518, 15.463], [8.451, 5.869, 20.774], [8.445, 9.392, 18.571], [8.402, 0.622, 22.731], [9.698, 5.869, 22.359], [9.7, 9.369, 22.36], [7.036, 0.62, 21.256], [0.577, 6.537, 17.614], [4.393, 7.756, 18.565], [6.217, 3.939, 17.269], [7.652, 2.318, 17.244], [8.451, 9.368, 20.774], [3.153, 7.622, 22.735], [8.33, 6.007, 18.711], [0.036, 2.437, 17.214], [3.152, 4.126, 22.736], [1.786, 4.123, 21.26], [3.301, 5.804, 18.695], [1.608, 9.092, 17.124], [0.343, 4.12, 22.782], [3.152, 0.623, 22.734], [8.402, 4.121, 22.732], [0.674, 5.872, 20.971], [7.138, 7.661, 19.135], [8.452, 2.37, 20.773], [5.595, 7.619, 22.78], [2.029, 0.533, 19.006], [5.924, 2.369, 20.971], [7.018, 0.409, 19.13], [4.45, 9.369, 22.361], [0.62, 0.536, 17.52], [6.988, 9.251, 17.119], [5.594, 0.619, 22.782], [9.609, 0.696, 18.893], [0.673, 2.37, 20.972], [0.673, 9.372, 20.971], [7.037, 4.12, 21.256], [4.994, 2.472, 17.828], [1.786, 0.621, 21.26], [5.905, 7.483, 17.282], [9.589, 9.782, 16.796], [7.036, 7.62, 21.256], [2.996, 9.215, 18.586], [9.919, 4.922, 18.138], [6.244, 0.742, 15.403], [3.201, 9.371, 20.776], [4.45, 5.869, 22.36], [5.922, 5.869, 20.969], [3.202, 5.873, 20.776], [7.44, 4.129, 19.071], [-0.074, 7.137, 15.892], [0.344, 7.62, 22.784], [9.371, 9.478, 14.011], [4.999, 5.408, 17.786], [9.042, 2.658, 18.588], [4.933, 7.75, 15.579], [1.888, 7.433, 19.132], [0.344, 0.619, 22.784], [2.372, 6.033, 16.927], [5.594, 4.119, 22.782], [4.28, -0.301, 17.315], [8.742, 1.719, 14.508], [0.065, 2.987, 9.917], [6.044, 3.741, 15.302], [0.228, 2.524, 14.87], [4.291, 9.82, 14.985], [7.291, 5.96, 16.984], [3.245, 2.536, 18.909], [4.239, 2.086, 10.571], [8.271, -0.05, 15.391], [2.233, 4.212, 19.149], [9.613, 10.413, 8.853], [3.202, 6.944, 15.56], [2.26, 8.325, 14.44], [6.219, 5.084, 14.038]]}, "run_times": ["melt and quench of 2 cells with the learned potential PET-MAD, 64 runs (157 atoms): 3,296 to 5,521 s each on 4 vCPUs (AMD EPYC, Intel Xeon).", "r²SCAN relaxation, 126 runs (157 atoms): 100 to 691 s each on 16 vCPUs (AMD EPYC, Intel Xeon).", "HSE06 single point, 4 runs (157 atoms): 333 to 671 s each on 16 vCPUs (AMD EPYC, Intel Xeon)."]}